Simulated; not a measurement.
{"formula": "GeO2", "space_group": "P4_2/mnm", "property": "a dopant's or impurity's charge states, levels and formation energy", "of": {"defect": "Ir on Ge's site"}, "series": ["Guests on Ge's site in GeO2 (P4_2/mnm)", "Ir on Ge's site in different crystals"], "results": {"r²SCAN": {"method": {"name": "r²SCAN supercell at one k-point, searched from several starting structures in PBEsol, corrected for its size, and set against HSE06's band edges", "program": "VASP 6.6.1 for the supercells and the alignment of the band edges, and our DFT code for the host's permittivities, gap in HSE06 and competing phases, with our own scripts for the search, the relaxations and the size correction", "known_error": "As it's run here, against 33 measured levels of 4d and 5d metals on a site (21 in Si or Ge), this method was 0.18 eV off on average, or 14% of the gap (35% at worst), and mostly too high, where guessing mid-gap is 26% off. Any that it didn't find in the gap (5) count as at its edge. That passed our mark. The tests of the method as it's run here weren't blind: the calculation, and our rules for which values count, were refined after results on those cases had been seen, though nothing was fitted to them. Formation energies were checked only for 8 interstitial 3d metals in Si, and were 0.43 eV (16%) from measured ones on average, and mostly too low.", "formation_energies": "They are VASP's, all lowered by 0.28 eV, which is our DFT code's difference from it on single points at a charge of 0, each with its own elements. That is because VASP's PAW files here are lighter. At a charge of +2 the shifted energy still lies about 0.11 eV above our DFT code's."}, "values": {"host_band_gap_in_HSE06_eV": 3.76, "stable_charges": [2, 1, 0, -1], "transition_levels": [{"charges": "+2/+1", "above_valence_band_eV": 0.41, "below_conduction_band_eV": 3.35}, {"charges": "+1/0", "above_valence_band_eV": 1.71, "below_conduction_band_eV": 2.05}, {"charges": "0/-1", "above_valence_band_eV": 3.07, "below_conduction_band_eV": 0.68}], "formation_energy_with_fermi_level_at_valence_band_top_eV": {"+2": -1.43, "+1": -1.02, "0": 0.69, "-1": 3.76}, "formation_energy_with_fermi_level_in_mid_gap_eV": 0.69, "growth_for_these_energies": {"favours_the_defect": "most", "chemical_potentials_from_elements_at_0_K_eV": {"Ir": -0.66, "Ge": -3.25}, "in_equilibrium_with": ["solid IrO₂ from the Materials Project"]}, "unpaired_electrons": {"+2": 1, "+1": 2, "0": 1, "-1": 0}, "capture_of_a_carrier": {"charge_before": 1, "captures": "electron", "zero_phonon_line_eV": 2.05, "relaxation_energy_eV": 0.62, "mean_phonon_energy_meV": 87, "huang_rhys_factor": 7.1, "classical_barrier_to_nonradiative_capture_eV": 0.83, "emission_peak_if_radiative_eV": 1.43, "emission_width_at_300_K_eV": 0.56}}, "bader_charges": {"method": "Bader's partition of r²SCAN's density in our DFT code, on VASP's structures and spins, in units of e. They are usually much smaller than formal charges.", "by_the_cell's_charge": {"+2": {"guest": 2.26, "atom_that_it_replaces": 2.61, "nearest_neighbours": [{"element": "O", "count": 6, "mean_charge": -1.07, "in_the_perfect_crystal": -1.3}]}, "+1": {"guest": 2.14, "atom_that_it_replaces": 2.61, "nearest_neighbours": [{"element": "O", "count": 6, "mean_charge": -1.13, "in_the_perfect_crystal": -1.3}]}, "0": {"guest": 1.89, "atom_that_it_replaces": 2.61, "nearest_neighbours": [{"element": "O", "count": 6, "mean_charge": -1.19, "in_the_perfect_crystal": -1.3}]}, "−1": {"guest": 1.55, "atom_that_it_replaces": 2.61, "nearest_neighbours": [{"element": "O", "count": 6, "mean_charge": -1.23, "in_the_perfect_crystal": -1.3}]}}}, "second_code": {"method": "Our DFT code repeated the stable states in r²SCAN as single points on VASP's structures and spins, with its own PAW files and its own energies of the elements. It then searched each for a lower electronic state, with the spin free and the atoms held. The structures, the band edges, any change in a larger supercell and any hydrogen-like estimate are taken from the first calculation, so those aren't checked.", "levels_above_valence_band": {"(+2/+1)": {"VASP_eV": 0.41, "dft_eV": 0.47, "difference_as_percent_of_the_gap": 1.7}, "(+1/0)": {"VASP_eV": 1.71, "dft_eV": 1.76, "difference_as_percent_of_the_gap": 1.3}, "(0/−1)": {"VASP_eV": 3.07, "dft_eV": 3.08, "difference_as_percent_of_the_gap": 0.1}}, "formation_energy_from_the_elements_in_mid_gap": {"VASP_eV": 3.57, "dft_eV": 3.29, "difference_as_percent": -8.0}, "search_by_charge": {"+2": "It found no state more than 0.05 eV lower.", "+1": "It found no state more than 0.05 eV lower.", "0": "It found no state more than 0.05 eV lower.", "−1": "It found no state more than 0.05 eV lower."}}, "g0w0": {"method": "Our DFT code ran G₀W₀ from r²SCAN, without spin–orbit coupling, on the host's own cell, with a k-mesh of 5×3×3, and on the defect's closed shells, with the supercell's 96 sites and one k-point. A closed shell's quasiparticle gives the level with the atoms held, and our own code corrects that for the cell's size, taking its charge as a point. VASP's energy of the relaxation that follows is added where an electron leaves, and subtracted where one arrives. A level that takes several electrons at once is the mean of its steps. These levels weren't converged in the cell's size or checked against measurements, and a d or f level can depend strongly on the functional from which G₀W₀ starts.", "host's_gap_eV": 4.47, "levels": {"(0/−1)": {"r²SCAN's_level_as_percent_of_HSE06's_gap": 82, "G₀W₀'s_level_above_its_valence_band_eV": 3.21, "as_percent_of_its_gap": 72, "steps": [{"from_charge": -1, "to_charge": 0, "G₀W₀'s_level_with_the_atoms_held_eV": 2.45, "r²SCAN's_relaxation_energy_eV": 0.75}]}}}}, "HSE06": {"method": {"name": "HSE06 supercell at one k-point, with the atoms relaxed from where r²SCAN left them after a search in PBEsol, and also from where the other hybrid did, and corrected for its size", "program": "Our DFT code, after the semilocal runs in VASP 6.6.1, with our own scripts for the search, the relaxations and the size correction", "known_error": "As it's run here, against 33 measured levels of 4d and 5d metals on a site (21 in Si or Ge), this method was 0.12 eV off on average, or 10% of the gap (32% at worst), and mostly too high, where guessing mid-gap is 26% off. Any that it didn't find in the gap (6) count as at its edge. That passed our mark. The tests of the method as it's run here weren't blind: the calculation, and our rules for which values count, were refined after results on those cases had been seen, though nothing was fitted to them."}, "values": {"host_band_gap_eV": 3.78, "stable_charges": [1, 0, -1], "transition_levels": [{"charges": "+1/0", "above_valence_band_eV": 1.43, "below_conduction_band_eV": 2.34}, {"charges": "0/-1", "above_valence_band_eV": 2.81, "below_conduction_band_eV": 0.97}], "capture_of_a_carrier": {"charge_before": 1, "captures": "electron", "zero_phonon_line_eV": 2.34, "relaxation_energy_eV": 0.74, "mean_phonon_energy_meV": 91, "huang_rhys_factor": 8.1, "classical_barrier_to_nonradiative_capture_eV": 0.87, "emission_peak_if_radiative_eV": 1.6, "emission_width_at_300_K_eV": 0.63}}}, "DD-RSH-CAM": {"method": {"name": "DD-RSH-CAM supercell at one k-point, with the atoms relaxed from where r²SCAN left them after a search in PBEsol, and corrected for its size", "program": "Our DFT code, after the semilocal runs in VASP 6.6.1, with our own scripts for the search, the relaxations and the size correction", "known_error": "As it's run here, against 31 measured levels of 4d and 5d metals on a site (21 in Si or Ge), this method was 0.17 eV off on average, or 13% of the gap (32% at worst), and mostly too high, where guessing mid-gap is 25% off. Any that it didn't find in the gap (6) count as at its edge. That passed our mark. It gave no value for 2 more. The tests of the method as it's run here weren't blind: the calculation, and our rules for which values count, were refined after results on those cases had been seen, though nothing was fitted to them."}, "values": {"host_band_gap_eV": 5.19, "stable_charges": [3, 2, 1, 0, -1], "transition_levels": [{"charges": "+3/+2", "above_valence_band_eV": 0.24, "below_conduction_band_eV": 4.96}, {"charges": "+2/+1", "above_valence_band_eV": 0.41, "below_conduction_band_eV": 4.78}, {"charges": "+1/0", "above_valence_band_eV": 2.13, "below_conduction_band_eV": 3.06}, {"charges": "0/-1", "above_valence_band_eV": 3.56, "below_conduction_band_eV": 1.63}], "capture_of_a_carrier": {"charge_before": 1, "captures": "electron", "zero_phonon_line_eV": 3.06, "relaxation_energy_eV": 0.81, "mean_phonon_energy_meV": 93, "huang_rhys_factor": 8.7, "classical_barrier_to_nonradiative_capture_eV": 1.55, "emission_peak_if_radiative_eV": 2.25, "emission_width_at_300_K_eV": 0.67}}}}, "formation_energy_from_the_elements_in_mid_gap": {"about": "The guest comes from its element at 0 K, and any atom that it replaces returns to its own, so no compound limits their chemical potentials. The Fermi level is in the middle of HSE06's gap, and each method has its own lowest charge there. The elements have r²SCAN's structures and magnetic orders in each method, but for weak moments and moves worth under 0.05 eV, and any change that r²SCAN found in a larger supercell is added in each. Unless it's noted otherwise, the r²SCAN and rev-vdW-DF2 values are VASP's, shifted by our DFT code's difference from it on single points in r²SCAN. The HSE06 value comes from the same code and supercells as its levels, with no dispersion forces. The rev-vdW-DF2 value comes from single points in VASP on r²SCAN's structures and spins, at each charge within 0.5 eV of the lowest in r²SCAN. HSE06's and rev-vdW-DF2's formation energies haven't been checked against measurements. The charge in mid-gap is 0 in r²SCAN, 0 in HSE06, +1 in rev-vdW-DF2. HSE06's value rests on elemental Ir, and a hybrid is poorly suited to a metal with partly filled d bands. The shift of VASP's values is 0.28 eV downwards.", "r²SCAN": {"program": "VASP, shifted towards our DFT code", "charge": 0, "energy_eV": 3.29}, "HSE06": {"program": "our DFT code", "charge": 0, "energy_eV": 3.1, "by_charge_with_fermi_level_at_valence_band_top_eV": {"+1": 1.66, "0": 3.1, "−1": 5.91}}, "rev-vdW-DF2": {"program": "VASP, shifted towards our DFT code", "charge": 1, "energy_eV": 3.36}, "agreement": {"on_the_sign": "they agree", "spread_eV": 0.26, "spread_as_percent_of_the_mean_size": 8}}, "explaining_quantities": {"about": "These are for the first supercell, and the charges that came out stable, except those whose energy is only an estimate. Each functional relaxes from the last one's structure, and stops once it's predicted to gain under 8 meV more (16 in r²SCAN, after its first step), so distances may be a few hundredths of an Å off its own minimum, or still the last one's. One k-point can split bonds that should be equal, by as much as 6% for a soft centre in a narrow gap, and so a splitting of that size doesn't show a real distortion. A guest's move off its site may be false too. Orbitals are Kohn–Sham ones at the supercell's one k-point, which misses the band edges, and count from that functional's own valence-band top with no correction for the cell's charge, so they aren't transition levels. The nearest atoms needn't all be bonded.", "host_band_edges_on_r²SCAN's_structure_with_the_mean_potentials_aligned": {"r²SCAN": {"valence_band_top_eV": 0.0, "conduction_band_bottom_eV": 2.48}, "HSE06": {"valence_band_top_eV": -0.94, "conduction_band_bottom_eV": 2.82}}, "host_static_permittivity_in_r²SCAN_principal_values": [10.5, 14.3, 14.3], "r²SCAN": {"moments_and_shares": "within VASP's atomic spheres", "nearest_atoms_of_the_replaced_atom_Å": {"O": [1.88, 1.88, 1.88, 1.88, 1.9, 1.9]}, "by_charge": {"+2": {"nearest_atoms_Å": {"O": [1.89, 1.9, 1.93, 1.94, 1.94, 1.94]}, "guest_off_its_site_Å": 0.01, "largest_move_of_a_host_atom_Å": 0.08, "the_cell's_moment_μB": 1, "moment_on_the_guest_μB": 0.49, "highest_filled_orbital": {"eV": -0.28, "percent_on_the_guest": 0}, "lowest_empty_orbital": {"eV": -0.12, "percent_on_the_guest": 44}}, "+1": {"nearest_atoms_Å": {"O": [1.93, 1.93, 1.95, 1.95, 1.95, 1.95]}, "guest_off_its_site_Å": 0.0, "largest_move_of_a_host_atom_Å": 0.08, "the_cell's_moment_μB": 2, "moment_on_the_guest_μB": 1.09, "highest_filled_orbital": {"eV": -0.14, "percent_on_the_guest": 42}, "lowest_empty_orbital": {"eV": 0.77, "percent_on_the_guest": 57}}, "0": {"nearest_atoms_Å": {"O": [1.95, 1.95, 1.98, 1.99, 1.99, 1.99]}, "guest_off_its_site_Å": 0.0, "largest_move_of_a_host_atom_Å": 0.12, "the_cell's_moment_μB": 1, "moment_on_the_guest_μB": 0.66, "highest_filled_orbital": {"eV": 1.0, "percent_on_the_guest": 60}, "lowest_empty_orbital": {"eV": 1.72, "percent_on_the_guest": 68}}, "-1": {"nearest_atoms_Å": {"O": [2.0, 2.0, 2.02, 2.02, 2.02, 2.02]}, "guest_off_its_site_Å": 0.0, "largest_move_of_a_host_atom_Å": 0.14, "the_cell's_moment_μB": 0, "highest_filled_orbital": {"eV": 2.21, "percent_on_the_guest": 73}, "lowest_empty_orbital": {"eV": 3.62, "percent_on_the_guest": 1}}}}, "HSE06": {"moments_and_shares": "Hirshfeld's and Voronoi's, in our DFT code", "nearest_atoms_of_the_replaced_atom_Å": {"O": [1.88, 1.88, 1.88, 1.88, 1.91, 1.91]}, "by_charge": {"+1": {"nearest_atoms_Å": {"O": [1.92, 1.92, 1.92, 1.92, 1.93, 1.93]}, "guest_off_its_site_Å": 0.01, "largest_move_of_a_host_atom_Å": 0.07, "the_cell's_moment_μB": 2, "moment_on_the_guest_μB": 1.15, "highest_filled_orbital": {"eV": -0.14, "percent_on_the_guest": 32}, "lowest_empty_orbital": {"eV": 2.11, "percent_on_the_guest": 50}}, "0": {"nearest_atoms_Å": {"O": [1.94, 1.94, 1.96, 1.96, 1.97, 1.97]}, "guest_off_its_site_Å": 0.01, "largest_move_of_a_host_atom_Å": 0.1, "the_cell's_moment_μB": 1, "moment_on_the_guest_μB": 0.68, "highest_filled_orbital": {"eV": 1.09, "percent_on_the_guest": 48}, "lowest_empty_orbital": {"eV": 3.18, "percent_on_the_guest": 61}}, "-1": {"nearest_atoms_Å": {"O": [2.0, 2.0, 2.0, 2.0, 2.0, 2.0]}, "guest_off_its_site_Å": 0.0, "largest_move_of_a_host_atom_Å": 0.13, "the_cell's_moment_μB": 0, "highest_filled_orbital": {"eV": 2.23, "percent_on_the_guest": 62}, "lowest_empty_orbital": {"eV": 4.96, "percent_on_the_guest": 0}}}}, "DD-RSH-CAM": {"moments_and_shares": "Hirshfeld's and Voronoi's, in our DFT code", "nearest_atoms_of_the_replaced_atom_Å": {"O": [1.87, 1.87, 1.87, 1.87, 1.92, 1.92]}, "by_charge": {"+3": {"nearest_atoms_Å": {"O": [1.88, 1.89, 1.89, 1.89, 1.93, 1.93]}, "guest_off_its_site_Å": 0.04, "largest_move_of_a_host_atom_Å": 0.19, "the_cell's_moment_μB": 0, "moment_on_the_guest_μB": 0.83, "highest_filled_orbital": {"eV": -0.26, "percent_on_the_guest": 0}, "lowest_empty_orbital": {"eV": 2.5, "percent_on_the_guest": 47}}, "+2": {"nearest_atoms_Å": {"O": [1.86, 1.86, 1.9, 1.9, 1.9, 1.9]}, "guest_off_its_site_Å": 0.0, "largest_move_of_a_host_atom_Å": 0.07, "the_cell's_moment_μB": 1, "moment_on_the_guest_μB": 0.55, "highest_filled_orbital": {"eV": -0.25, "percent_on_the_guest": 0}, "lowest_empty_orbital": {"eV": 2.27, "percent_on_the_guest": 41}}, "+1": {"nearest_atoms_Å": {"O": [1.92, 1.92, 1.92, 1.92, 1.93, 1.93]}, "guest_off_its_site_Å": 0.01, "largest_move_of_a_host_atom_Å": 0.07, "the_cell's_moment_μB": 2, "moment_on_the_guest_μB": 1.24, "highest_filled_orbital": {"eV": -0.2, "percent_on_the_guest": 0}, "lowest_empty_orbital": {"eV": 3.57, "percent_on_the_guest": 53}}, "0": {"nearest_atoms_Å": {"O": [1.94, 1.94, 1.96, 1.96, 1.97, 1.97]}, "guest_off_its_site_Å": 0.01, "largest_move_of_a_host_atom_Å": 0.1, "the_cell's_moment_μB": 1, "moment_on_the_guest_μB": 0.74, "highest_filled_orbital": {"eV": 1.06, "percent_on_the_guest": 47}, "lowest_empty_orbital": {"eV": 4.76, "percent_on_the_guest": 65}}, "-1": {"nearest_atoms_Å": {"O": [2.0, 2.0, 2.0, 2.0, 2.0, 2.0]}, "guest_off_its_site_Å": 0.0, "largest_move_of_a_host_atom_Å": 0.14, "the_cell's_moment_μB": 0, "highest_filled_orbital": {"eV": 2.16, "percent_on_the_guest": 62}, "lowest_empty_orbital": {"eV": 6.49, "percent_on_the_guest": 0}}}}}, "structure": {"host": {"relaxed_in": "r²SCAN", "relaxed_by": "our DFT code", "cell": {"a": 4.412, "c": 2.87}, "sites": [["Ge", "2a", 0, 0, 0], ["O", "4f", 0.3061, 0.3061, 0]], "starting_structure": "a measured one from the Crystallography Open Database"}, "defect_in_r²SCAN": {"supercell_vectors_Å": [[0.0, 8.823, -5.74], [8.823, 0.0, -5.74], [-8.823, 0.0, -5.74]], "the_16_nearest_atoms_from_the_guest_by_charge_Å": {"+2": [["O", -1.34, -1.34, 0.0], ["O", 1.34, 1.34, -0.01], ["O", -0.86, 0.87, 1.49], ["O", 0.87, -0.87, 1.49], ["O", -0.86, 0.86, -1.5], ["O", 0.87, -0.87, -1.5], ["Ge", 0.0, 0.0, 2.95], ["Ge", 0.0, 0.0, -2.96], ["O", -3.04, 1.33, 0.0], ["O", -1.33, 3.04, 0.0], ["O", 1.34, -3.04, 0.0], ["O", 3.04, -1.34, 0.0], ["O", 1.35, 1.34, 2.87], ["O", -1.34, -1.35, 2.87], ["O", 1.35, 1.34, -2.87], ["O", -1.34, -1.35, -2.88]], "+1": [["O", 1.37, 1.37, 0.0], ["O", -1.37, -1.37, 0.0], ["O", -0.87, 0.87, -1.51], ["O", 0.87, -0.87, -1.51], ["O", 0.87, -0.87, 1.52], ["O", -0.87, 0.87, 1.52], ["Ge", 0.0, 0.0, -2.93], ["Ge", 0.0, 0.0, 2.95], ["O", -3.04, 1.34, 0.0], ["O", 1.34, -3.04, 0.0], ["O", 3.04, -1.34, 0.0], ["O", -1.34, 3.04, 0.0], ["O", -1.35, -1.35, -2.87], ["O", 1.35, 1.35, -2.87], ["O", -1.35, -1.35, 2.88], ["O", 1.35, 1.35, 2.88]], "0": [["O", 1.38, 1.38, 0.01], ["O", -1.38, -1.38, 0.01], ["O", 0.89, -0.89, -1.54], ["O", -0.89, 0.89, -1.54], ["O", -0.88, 0.89, 1.55], ["O", 0.88, -0.88, 1.55], ["Ge", 0.0, 0.0, -2.91], ["Ge", 0.0, 0.0, 2.92], ["O", 1.34, -3.05, 0.0], ["O", -3.05, 1.34, 0.0], ["O", 3.05, -1.34, 0.0], ["O", -1.34, 3.05, 0.0], ["Ge", 2.21, -2.21, -1.44], ["Ge", -2.21, 2.21, -1.44], ["Ge", 2.21, -2.21, 1.45], ["Ge", -2.21, 2.21, 1.45]], "-1": [["O", 1.42, 1.42, 0.0], ["O", -1.42, -1.42, 0.0], ["O", 0.89, -0.9, -1.57], ["O", -0.9, 0.9, -1.57], ["O", 0.9, -0.89, 1.57], ["O", -0.89, 0.9, 1.57], ["Ge", 0.0, 0.0, -2.9], ["Ge", 0.0, 0.0, 2.9], ["O", 1.35, -3.06, 0.0], ["O", -3.06, 1.35, 0.0], ["O", 3.06, -1.35, 0.0], ["O", -1.35, 3.06, 0.0], ["Ge", -2.2, 2.2, -1.45], ["Ge", 2.2, -2.2, -1.45], ["Ge", 2.2, -2.2, 1.45], ["Ge", -2.2, 2.2, 1.45]]}}}, "notes": {"on all the methods": ["Charges from +3 to −3 were calculated, in a supercell of 96 atoms whose images lie 10.5 Å apart. There, at one mean-value k-point, away from Γ, VASP relaxed 50 defect structures with PBEsol, and then, with r²SCAN, the best at each charge that the defect held. A relaxation stops, often at its first step in the second functional, once it is predicted to gain under 4 meV more in the first or 8 meV in the second (16 after its first step), and that gain is counted. One that runs out of steps may have up to 50 meV left. The size correction (after Kumagai and Oba) uses a static permittivity of 10.5 to 14.3 by axis. Of the structures in PBEsol, 20 began from random distortions, at charges of +3, +2, +1, 0 and −1. Where PBEsol left other forms near the best there, the lowest few were relaxed in r²SCAN too. That stage found no clearly lower state that is counted.", "With r²SCAN, VASP also ran the states that are stable or nearly so in a larger supercell, of 234 atoms whose images lie 13.5 Å apart, but not every run there finished and came to rest. So they all keep the first cell's energies.", "Only the nearest neighbours are listed, so longer bonds may be left out.", "Every value leaves out spin–orbit coupling, which in r²SCAN hardly changes the host's gap. It is strong in the 5d shell of Ir, so any level or spin that involves that shell is less sure.", "The host was relaxed with its symmetry kept. On a coarser k-mesh that both codes took, VASP's gap with the supercell's PAW files differs from our DFT code's in HSE06 by −0.042 eV (−1.1%), and in DD-RSH-CAM by −0.134 eV (−2.6%). The conduction-band bottom is set by our DFT code's gap, so depths below it from VASP's cells would change by as much against VASP's own.", "DD-RSH-CAM's share of exact exchange comes from the electronic permittivity in r²SCAN, and wasn't made self-consistent. Fitted to the screening in the random-phase approximation on r²SCAN's bands, its inverse range is 1.53 Å⁻¹.", "The search can still miss a lower structure. In 91 settled defects of a random sample, twelve further random starting structures at each charge that they held lowered the least energy at some Fermi level by over 0.1 eV in 11, in r²SCAN's first supercell. The median of those falls was 0.4 eV (17% of the gap), and the largest 1.9 eV. Counting unstable charges too, 27 of 424 states fell by over 0.1 eV. This record's values include no such further random structures.", "To scale any error here, 0.1 eV is 2.7% of this crystal's gap in HSE06. The tests and other runs of ours that the methods' notes cite mostly used earlier builds of the programs."], "on r²SCAN": ["Aligned by the mean electrostatic potential, HSE06's valence-band top lies 0.94 eV below r²SCAN's, and its conduction-band bottom 0.34 eV above r²SCAN's, whose gap is 2.48 eV with the supercell's settings. Unless it is said below, a deep level stays put while those edges move, so its depth changes by that edge's shift.", "At a charge of −1, it has 6 O at 2.01 Å, where Ge had 6 O at 1.88 to 1.91 Å. At a charge of 0, with one unpaired electron and 68% of the atoms' spin on one Ir, it has 6 O at 1.95 to 1.99 Å, where Ge had 6 O at 1.88 to 1.91 Å. At a charge of +1, with two unpaired electrons and 58% of the atoms' spin on one Ir, it has 6 O at 1.94 Å, where Ge had 6 O at 1.88 to 1.91 Å. At a charge of +2, with one unpaired electron and 45% of the atoms' spin on one Ir, it has 6 O at 1.89 to 1.94 Å, where Ge had 6 O at 1.88 to 1.91 Å.", "At a charge of +1 the defect can capture an electron from the conduction-band bottom, which frees 2.05 eV. The atoms then move, by 0.7 amu^½ Å in mass-weighted distance, and give 0.62 eV to phonons, so the emission peaks at 1.43 eV. Of that relaxation, 0.34 eV is the correction for the cell's size, mostly for the ions' polarisation beyond it. The motion and its forces are only those within the cell. By the forces that set off that motion, the phonons' mean energy is 87 meV, and so the Huang–Rhys factor is 7.1. That makes the band 0.54 eV wide at half its height in the cold, and 0.56 eV at 300 K. The two states' parabolas cross 0.83 eV up, which is the classical barrier to capture without light. Any error in HSE06's gap passes into these energies. Stiff modes rule the phonons' mean energy, so the Huang–Rhys factor is a lower bound. This isn't the light of a transition within Ir's own d or f shells, which wasn't calculated. In our tests of an earlier version of this method in GaN, emission peaks were 0.15 to 0.9 eV too low, or 4 to 26% of its gap.", "Where Ir has a partly filled d or f shell, its levels are less sure, since r²SCAN misplaces such a shell.", "O₂ is taken as no richer than at 1000 K and 1 bar, and all else is at 0 K. With the Fermi level less than 1.02 eV above the valence-band top its energy is below zero, so it would form until it had pushed the Fermi level back.", "At a charge of +3, where it isn't stable, the last carriers may be the band's own, which only so small a cell holds near the defect. The level (+2/+1) lies inside r²SCAN's own valence band, and would leave the gap if it moved with that edge to HSE06's. HSE06 often makes so wide a gap too narrow, by a few tenths of an eV or, in the widest, by over 2 eV, so levels may lie further from one edge or both than is given, and one just inside the true gap may be missed. The edges' error also passes into the formation energies of charged states, and of those with a shallow or localised carrier.", "The chemical potentials rest on energies at 0 K in r²SCAN, by our DFT code, of the elements, the host and any competing phases, each relaxed within its symmetry and searched for lower magnetic states in small cells. Those phases were picked from lists of known and predicted crystals by earlier calculations and learned potentials' estimates, so one may have been missed. Unmeasured cells that seem to be only the host with a little of the guest weren't counted.", "The formation energy depends only on the difference between the two chemical potentials, and other pairs may give the same."], "on HSE06": ["Our DFT code then relaxed the perfect cell and six of the defect's structures in HSE06, on the same lattice. The perfect cell's atoms moved by up to 0.01 Å, which gained 0.04 eV, and the defect's structures were given the same moves beforehand. The valence-band top and the gap of 3.78 eV are HSE06's by our DFT code for the crystal's own cell, whose atoms were relaxed likewise, but on a k-mesh and with its symmetry kept. That widened the gap by 0.02 eV.", "At each structure's end our DFT code searched for a lower electronic state, with the net spin free. The atoms were held in that search, so it can miss a state that is lower only once they have moved. For the states that count it found none more than 0.03 eV lower.", "At a charge of +3 the defect was also relaxed from the structure and spin that it has in DD-RSH-CAM, which gave no clearly lower state that it holds tightly.", "As the Fermi level rises through the gap, the defect's charge goes from +1 to 0, then −1. (+1/0) lies 1.43 eV above the valence-band top and 2.34 eV below the conduction-band bottom. (0/−1) lies 2.81 eV above the valence-band top and 0.97 eV below the conduction-band bottom.", "Counting from the valence-band top, the study from r²SCAN's energies, in HSE06's gap of 3.76 eV on r²SCAN's structure, has (+2/+1) at 0.40 eV; (+1/0) at 1.71 eV; (0/−1) at 3.07 eV.", "At a charge of −1, it has 6 O at 2.00 Å, where Ge had 6 O at 1.87 to 1.92 Å. At a charge of 0, with one unpaired electron and 68% of the atoms' spin on one Ir, it has 6 O at 1.94 to 1.97 Å, where Ge had 6 O at 1.87 to 1.92 Å. At a charge of +1, with two unpaired electrons and 57% of the atoms' spin on one Ir, it has 6 O at 1.92 Å, where Ge had 6 O at 1.87 to 1.92 Å.", "The defect's own relaxation in HSE06 gained 0.43 eV at +3, 0.10 eV at +2, 0.05 eV at +1, 0.03 eV at 0 and 0.03 eV at −1.", "At a charge of +1 the defect can capture an electron from the conduction-band bottom, which frees 2.34 eV. The atoms then move, by 0.8 amu^½ Å in mass-weighted distance, and give 0.74 eV to phonons, so the emission peaks at 1.60 eV. Of that relaxation, 0.35 eV is the correction for the cell's size, mostly for the ions' polarisation beyond it. The motion and its forces are only those within the cell. By the forces that set off that motion, the phonons' mean energy is 91 meV, and so the Huang–Rhys factor is 8.1. That makes the band 0.61 eV wide at half its height in the cold, and 0.63 eV at 300 K. The two states' parabolas cross 0.87 eV up, which is the classical barrier to capture without light. Any error in HSE06's gap passes into these energies. Stiff modes rule the phonons' mean energy, so the Huang–Rhys factor is a lower bound. This isn't the light of a transition within Ir's own d or f shells, which wasn't calculated. This hybrid's light, as it's calculated here, wasn't checked against measurement.", "Where Ir has a partly filled d or f shell, its levels are less sure, since its starting structures and spins come from semilocal functionals, and a hybrid too can misplace such a shell.", "HSE06 often makes so wide a gap too narrow, by a few tenths of an eV or, in the widest, by over 2 eV, so levels may lie further from one edge or both than is given, and one just inside the true gap may be missed."], "on DD-RSH-CAM": ["Our DFT code then relaxed the perfect cell and five of the defect's structures in DD-RSH-CAM, on the same lattice. The perfect cell's atoms moved by up to 0.01 Å, which gained 0.12 eV, and the defect's structures were given the same moves beforehand. The valence-band top and the gap of 5.19 eV are DD-RSH-CAM's by our DFT code for the crystal's own cell, whose atoms were relaxed likewise, but on a k-mesh and with its symmetry kept. That widened the gap by 0.04 eV. DD-RSH-CAM's share of exact exchange falls from 100% at short range to 25% at long range, which is the inverse of the crystal's electronic permittivity, and is half way between at 0.3 Å.", "At each structure's end our DFT code searched for a lower electronic state, with the net spin free. The atoms were held in that search, so it can miss a state that is lower only once they have moved. At a charge of +3 the state that counts is that search's, with opposed moments and no net spin, and lies 0.43 eV below the state with no net spin from which the search began, which is part of its gain on relaxing.", "As the Fermi level rises through the gap, the defect's charge goes from +3 to +2, then +1, then 0, then −1. (+3/+2) lies 0.24 eV above the valence-band top and 4.96 eV below the conduction-band bottom. (+2/+1) lies 0.41 eV above the valence-band top and 4.78 eV below the conduction-band bottom. (+1/0) lies 2.13 eV above the valence-band top and 3.06 eV below the conduction-band bottom. (0/−1) lies 3.56 eV above the valence-band top and 1.63 eV below the conduction-band bottom.", "Counting from the valence-band top, the study from r²SCAN's energies, in HSE06's gap of 3.8 eV, has (+2/+1) at 0.40 eV; (+1/0) at 1.71 eV; (0/−1) at 3.07 eV. That puts (+2/+1) 3.35 eV, (+1/0) 2.05 eV and (0/−1) 0.68 eV below HSE06's conduction-band bottom.", "At a charge of −1, it has 6 O at 2.00 Å, where Ge had 6 O at 1.87 to 1.92 Å. At a charge of 0, with one unpaired electron and 73% of the atoms' spin on one Ir, it has 6 O at 1.94 to 1.97 Å, where Ge had 6 O at 1.87 to 1.92 Å. At a charge of +1, with two unpaired electrons and 62% of the atoms' spin on one Ir, it has 6 O at 1.92 Å, where Ge had 6 O at 1.87 to 1.92 Å. At a charge of +2, with one unpaired electron and 36% of the atoms' spin on one Ir, it has 6 O at 1.86 to 1.90 Å, where Ge had 6 O at 1.87 to 1.92 Å. At a charge of +3, it has 6 O at 1.88 to 1.93 Å, where Ge had 6 O at 1.87 to 1.92 Å.", "The defect's own relaxation in DD-RSH-CAM gained 1.08 eV at +3, 0.15 eV at +2, 0.07 eV at +1, 0.03 eV at 0 and 0.02 eV at −1.", "At a charge of +1 the defect can capture an electron from the conduction-band bottom, which frees 3.06 eV. The atoms then move, by 0.9 amu^½ Å in mass-weighted distance, and give 0.81 eV to phonons, so the emission peaks at 2.25 eV. Of that relaxation, 0.35 eV is the correction for the cell's size, mostly for the ions' polarisation beyond it. The motion and its forces are only those within the cell. By the forces that set off that motion, the phonons' mean energy is 93 meV, and so the Huang–Rhys factor is 8.7. That makes the band 0.65 eV wide at half its height in the cold, and 0.67 eV at 300 K. The two states' parabolas cross 1.6 eV up, which is the classical barrier to capture without light. Any error in DD-RSH-CAM's gap passes into these energies. Stiff modes rule the phonons' mean energy, so the Huang–Rhys factor is a lower bound. This isn't the light of a transition within Ir's own d or f shells, which wasn't calculated. This hybrid's light, as it's calculated here, wasn't checked against measurement.", "Where Ir has a partly filled d or f shell, its levels are less sure, since its starting structures and spins come from semilocal functionals, and a hybrid too can misplace such a shell. That near the valence-band top, and at so high a charge, (+3/+2) may not lie in the gap at all, given the error of the correction for the cell's size.", "The charge +2 is stable by only 0.08 eV, which is within this method's error, so it may not be stable at all. In our tests on oxides of Zn, Cd or main-group metals, DD-RSH-CAM's gap was usually wider than the measured one, in nine of them by 0.7 eV on average. So this gap may be too wide, and levels may lie nearer one edge or both than is given.", "The search can miss holes that are trapped on separate anions, and the hybrid was given a further start for them only where its notes say so, on one choice of atoms. So a state with several holes may lie lower than any here, by some tenths of an eV or more, which would move or add levels on the valence band's side."]}, "run_times": ["HSE06 single point, with a search for lower states, in our DFT code, 2 runs (96 atoms): 311 to 713 s each on 8 vCPUs (AMD EPYC).", "HSE06 relaxation, with a search for lower states, in our DFT code, 7 runs (96 atoms): 208 to 4,014 s each on 8 vCPUs (AMD EPYC, Intel Xeon).", "HSE06 band edges of the host in our DFT code (6 atoms): 5 s on 16 vCPUs (AMD EPYC).", "HSE06 relaxation of the host's own cell in our DFT code (6 atoms): 18 s on 8 vCPUs (AMD EPYC).", "HSE06 band edges of the host in our DFT code (6 atoms): 11 s on 8 vCPUs (AMD EPYC).", "DD-RSH-CAM single point, with a search for lower states, in our DFT code, 2 runs (96 atoms): 430 to 1,628 s each on 8 vCPUs (AMD EPYC, Intel Xeon).", "DD-RSH-CAM relaxation, with a search for lower states, in our DFT code, 6 runs (96 atoms): 293 to 13,926 s each on 8 vCPUs (AMD EPYC, Intel Xeon).", "DD-RSH-CAM band edges of the host in our DFT code (6 atoms): 8 s on 16 vCPUs (AMD EPYC).", "DD-RSH-CAM relaxation of the host's own cell in our DFT code (6 atoms): 23 s on 8 vCPUs (AMD EPYC).", "DD-RSH-CAM band edges of the host in our DFT code (6 atoms): 26 s on 8 vCPUs (AMD EPYC).", "HSE06 single point of a reference in our DFT code, 2 runs (1 to 2 atoms): 20 s each on 8 vCPUs (AMD EPYC).", "r²SCAN single point, with a search for lower states, in our DFT code, 5 runs (96 atoms): 63 to 145 s each on 8 vCPUs (AMD EPYC, Intel Xeon).", "r²SCAN single point of a reference in our DFT code, 2 runs (1 to 2 atoms): 4 to 5 s each on 8 vCPUs (AMD EPYC).", "G₀W₀ of the host in our DFT code (6 atoms): 12 s on 16 vCPUs (Intel Xeon).", "G₀W₀ of a doped supercell in our DFT code (96 atoms): 54 s on 16 vCPUs (AMD EPYC)."]}